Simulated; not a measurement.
{"formula": "C4H14N2O10S2V", "space_group": "P-1", "property": "relaxed structure and formation energy", "method": {"name": "r²SCAN+U+rVV10 (U = 1 eV on V)", "program": "dft", "known_error": "On molecular and organic crystals with hydrogen in our tests, none with a Hubbard U, it put 14 formation energies 0.1 eV per atom below their measured enthalpies, and made volumes 5% too small, on average. Its competing phases and elements may have used any of our builds. Put on one zero, their energies agreed within 0.13 meV per atom in nine of ten, but about one magnetic run in fifty ended in another state."}, "notes": ["The hull is built from a list of measured and predicted phases of these elements, in the same method. Most of those were relaxed by a learned potential and then loosely by DFT, which in a few left the potential's cell as it was.", "The energies of the metals with a U, and of O₂, F₂ and Cl₂, each have a shift that is fitted to measured formation enthalpies.", "The formation energy leaves out zero-point energy, which matters with so much hydrogen, and in our tests those of compounds rich in N–H bonds lay 0.06 to 0.19 eV per atom below their measured enthalpies.", "An organic compound can lie far above the hull and still keep, since its bonds change only over high barriers.", "The groups are judged by their atoms' distances, and leave out bonds to metals.", "A label such as N1 counts that element's sites, in the structure's order.", "Our list of phases has no other structure of this formula, so none was compared.", "In our tests on six oxides and oxyhalides of Ti or V with one d electron, the gap in r²SCAN with a U was 0.1 to 0.7 eV too narrow in three, but about 0.8 too wide in the three whose measured gaps are only 0.1 to 0.2 eV.", "r²SCAN+U+rVV10 can choose the wrong magnetic order, or give one to a crystal that really has none.", "A U can give moments to a compound with one d electron that really has none, as it does the metal SrVO₃, and VO₂, whose ions really pair."], "caution": "Some of these results are doubtful; see the notes after them.", "structure": {"cell": {"a": 6.217, "b": 6.961, "c": 15.356, "alpha": 90.02, "beta": 91.25, "gamma": 115.89}, "sites": [["N", "2i", 0.0177, 0.1229, 0.0771], ["N", "2i", 0.1577, 0.5675, 0.5747], ["H", "2i", -0.0021, 0.7572, 0.3928], ["H", "2i", 0.0183, 0.2571, 0.1063], ["H", "2i", 0.0291, 0.0241, 0.1254], ["H", "2i", 0.0613, 0.601, 0.6211], ["H", "2i", 0.1558, 0.307, 0.5071], ["H", "2i", 0.2256, 0.8705, 0.0173], ["H", "2i", 0.2269, 0.303, 0.9748], ["H", "2i", 0.2805, 0.8749, 0.5222], ["H", "2i", 0.2457, 0.0521, 0.6977], ["H", "2i", 0.3197, 0.5922, 0.6035], ["H", "2i", 0.3232, 0.6844, 0.4564], ["H", "2i", 0.3567, 0.0341, 0.9254], ["H", "2i", 0.3892, 0.252, 0.0607], ["H", "2i", 0.5074, 0.0592, 0.6994], ["V", "2i", 0.4422, 0.5717, 0.2324], ["C", "2i", 0.034, 0.3375, 0.5487], ["C", "2i", 0.1994, 0.7109, 0.4985], ["C", "2i", 0.2139, 0.9867, 0.9722], ["C", "2i", 0.2275, 0.1823, 0.0198], ["O", "2i", 0.0051, 0.11, 0.3566], ["O", "2i", 0.0683, 0.7999, 0.1617], ["O", "2i", 0.1348, 0.5842, 0.8633], ["O", "2i", 0.1278, 0.5626, 0.2647], ["O", "2i", 0.2417, 0.4242, 0.7407], ["O", "2i", 0.2824, 0.2459, 0.2364], ["O", "2i", 0.3699, 0.0646, 0.3588], ["O", "2i", 0.3904, 0.4192, 0.3738], ["O", "2i", 0.4115, 0.1312, 0.7203], ["O", "2i", 0.4368, 0.5948, 0.1298], ["S", "2i", 0.045, 0.4104, 0.7996], ["S", "2i", 0.2574, 0.2024, 0.3325]], "relaxed_in": "r²SCAN+U+rVV10 (U = 1 eV on V)", "before_relaxation": {"source": "a measured one from the Crystallography Open Database", "space_group": "P-1", "cell": {"a": 6.256, "b": 7.066, "c": 15.592, "alpha": 90.46, "beta": 90.47, "gamma": 115.68}, "sites": [["N", "2i", 0.01, 0.1027, 0.0803], ["N", "2i", 0.1447, 0.5709, 0.5756], ["H", "2i", 0.0031, 0.7325, 0.403], ["H", "2i", 0.0098, 0.2041, 0.1067], ["H", "2i", 0.0152, 0.0103, 0.115], ["H", "2i", 0.0533, 0.5906, 0.6035], ["H", "2i", 0.15, 0.3157, 0.5141], ["H", "2i", 0.2238, 0.8784, 0.005], ["H", "2i", 0.2297, 0.2809, 0.9921], ["H", "2i", 0.2445, 0.8509, 0.5135], ["H", "2i", 0.2757, 0.0769, 0.7044], ["H", "2i", 0.2825, 0.6113, 0.5997], ["H", "2i", 0.3101, 0.687, 0.4668], ["H", "2i", 0.3437, 0.0393, 0.9314], ["H", "2i", 0.3696, 0.2288, 0.0583], ["H", "2i", 0.4686, 0.085, 0.7061], ["V", "2i", 0.4478, 0.5659, 0.2341], ["C", "2i", 0.0332, 0.3454, 0.5506], ["C", "2i", 0.1916, 0.7083, 0.4992], ["C", "2i", 0.2141, 0.9906, 0.9713], ["C", "2i", 0.2238, 0.1716, 0.0256], ["O", "2i", 0.0148, 0.1031, 0.3552], ["O", "2i", 0.0532, 0.7725, 0.1556], ["O", "2i", 0.1303, 0.6023, 0.8575], ["O", "2i", 0.136, 0.5676, 0.2615], ["O", "2i", 0.2377, 0.4331, 0.7422], ["O", "2i", 0.2852, 0.2448, 0.2366], ["O", "2i", 0.3851, 0.0758, 0.3556], ["O", "2i", 0.3851, 0.415, 0.3709], ["O", "2i", 0.4057, 0.1421, 0.7176], ["O", "2i", 0.4528, 0.5927, 0.1334], ["S", "2i", 0.0449, 0.4238, 0.8003], ["S", "2i", 0.2634, 0.2019, 0.331]]}}, "values": {"formation_energy_eV_per_atom": -0.908, "energy_above_hull_meV_per_atom": 114, "band_gap_eV": 2.57, "gap_is_direct": false, "least_direct_gap_eV": 2.71, "density_g_per_cm3": 2.03, "volume_Å3_per_atom": 9.06, "magnetic_order": "ferromagnetic", "kind_of_order_is_decided_in_this_method": false, "net_moment_μB_per_formula_unit": 1.0, "covalent_groups_of_non_metals_per_formula_unit": {"C4H12N2": 1, "H2O": 1, "SO4": 2}, "dimensions_of_bonding": 1, "is_polar": false, "nearest_neighbours_Å": {"H–O": 0.99, "N–H": 1.03, "H–C": 1.08, "O–S": 1.45, "V–O": 1.58}, "neighbours": {"N1 and N2": "2 H at 1.03 Å (107 to 109° apart) and 2 C at 1.49 Å (C–N–C 112°)", "H1, H5, H6, H7, H8, H11, H12 and H13": "1 C at 1.08 to 1.09 Å", "H2, H3 and H10": "1 N at 1.03 Å, facing 1 O at 1.77 to 1.86 Å (N–H···O 151 to 162°)", "H4": "1 N at 1.03 Å, facing 1 O at 2.16 Å (N–H···O 134°)", "H9 and H14": "1 O at 0.99 Å, facing 1 O at 1.65 to 1.68 Å (O–H···O 165 to 166°)", "V": "6 O (1 at 1.58, 4 at 1.99 to 2.04 and 1 at 2.38 Å) [VO₆ octahedron, uneven bonds, angles 64 to 106°]", "C1, C2, C3 and C4": "2 H at 1.08 to 1.09 Å (109 to 110° apart), 1 N at 1.49 Å and 1 C at 1.51 Å (N–C–C 110 to 111°)", "O1, O2, O3 and O7": "1 S at 1.45 to 1.47 Å", "O4, O5 and O6": "1 S at 1.50 to 1.51 Å and 1 V at 1.99 to 2.04 Å (S–O–V 103 to 131°)", "O8": "1 S at 1.50 Å and 1 V at 2.38 Å (S–O–V 89°)", "O9": "2 H at 0.99 Å (109° apart) and 1 V at 1.99 Å", "O10": "1 V at 1.58 Å", "S1 and S2": "4 O at 1.45 to 1.51 Å"}, "lowest_mixture_of_other_formulas": [{"formula": "NH4HCO3", "space_group": "Pccn", "share_of_atoms": 0.606, "formation_energy_eV_per_atom": -0.981, "structure_is_from": "the Materials Project"}, {"formula": "V(OH)3", "space_group": "R-3", "share_of_atoms": 0.159, "formation_energy_eV_per_atom": -1.631, "structure_is_by_analogy": true}, {"formula": "V3H9S2O15", "space_group": "P1", "share_of_atoms": 0.073, "formation_energy_eV_per_atom": -1.629, "structure_is_by_analogy": true}, {"formula": "C", "share_of_atoms": 0.061}, {"formula": "S", "share_of_atoms": 0.056}, {"formula": "H2O", "space_group": "R-3", "share_of_atoms": 0.045, "formation_energy_eV_per_atom": -1.085, "structure_is_from": "the Materials Project"}], "energy_above_that_mixture_meV_per_atom": 114}, "measured": ["Measured at an unlisted temperature: a = 6.256 Å, b = 7.066 Å, c = 15.592 Å, α = 90.46°, β = 90.47° and γ = 115.68° (Inorganic Chemistry, 2003; COD 4313368). The relaxed volume is 3.8% smaller. In the measured cell, the relaxed fractional coordinates put every atom but H within 0.20 Å of its measured place, and every H within 0.38 Å. A measured place of H is often rough, above all where it was found with X-rays, which hardly see H and put it too near the atom that it is bonded to."], "notes_on_the_results": {"notes": ["DFT reaches this structure both by itself and after a learned potential has taken the relaxation's first steps. No distortion of lower symmetry was looked for, except any that an order of spins or orbitals brings, so the crystal may be unstable against one.", "Another state ties with parallel spins, which are shown by convention.", "The lowest orders that were compared lie within 1 meV per magnetic atom of each other, so in this method the crystal would order only below about 10 K, if at all, unless other pairs of spins couple more strongly.", "Through its 6 O, V shares an edge with 1 S, and corners with 2 S. Through its 4 O, S1 shares corners with 2 V. Through its 4 O, S2 shares an edge with 1 V. That count leaves out N and C.", "The strongest bonds, judged by their lengths, form chains and separate C₄H₁₂N₂ groups, and the shortest contact between those is H–O at 1.65 Å. That joins two of one kind of part, and not parts of different kinds. Between atoms other than H it is O–O at 2.62 Å.", "The formation energy is relative to N₂ molecules, H₂ molecules, V's fitted energy, graphite, O₂'s fitted energy and orthorhombic S₈.", "The magnetic order is undecided, since the lowest states are too close to rank with confidence.", "The gap depends on the order: in r²SCAN+U+rVV10 and on the same k-points, another state, with opposed spins and no net moment, has a gap that is 0.17 eV wider.", "Occupations of the d shells' natural orbitals, out of 1 for each spin, with U = 1 eV on V: V, majority 0.99, 0.38, 0.30 × 2, 0.22 and minority 0.33, 0.23, 0.22, 0.21, 0.07.", "The electrons with a U may settle in several states, and this is the lowest that a search found in this cell.", "The band gap is indirect, from Γ to the zone-boundary point k = (0.5, −0.5, 0). Both edges of the gap belong to the majority spin. The least direct gap within one spin lies at the zone-boundary point k = (−0.5, 0.5, 0.5). Here k is in the reciprocal axes of the conventional cell."]}, "run_times": {"relaxation_and_ground_state": ["The learned potential PET-OMat, first guess at the structure, which DFT may not use (66 atoms): 25 s on 4 vCPUs (Intel Xeon).", "r²SCAN+U+rVV10 single point, 29 runs: from 13 s (66 atoms, 12 k-points, spin-polarised, light settings) to 64 s (132 atoms, 12 k-points, spin-polarised, light settings) on 16 vCPUs, summing to 14 min.", "r²SCAN+U+rVV10 search for the lowest filling of the orbitals, 3 runs (66 atoms, 6 k-points, spin-polarised, light settings): 20 to 26 s each on 16 vCPUs (AMD EPYC), summing to 67 s.", "r²SCAN+U+rVV10 relaxation, 4 runs (spin-polarised): from 56 s (66 atoms, 12 k-points, 10 steps) to 1.7 min (66 atoms, 24 k-points, 13 steps) on 16 vCPUs (AMD EPYC), summing to 5.4 min.", "r²SCAN+U+rVV10 single point with band energies, 3 runs (66 atoms, 72 k-points, spin-polarised): from 77 s (bands at 80 k-points) to 92 s (bands at 15 k-points) on 16 vCPUs (AMD EPYC), summing to 4.1 min.", "Together these used 6.5 vCPU-hours."]}}